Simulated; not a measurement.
{"formula": "Ca2PdPtSn4", "space_group": "Amm2", "property": "surface energy and work function", "of": {"face": "(0 0 1)", "terminations": ["Ca, with 2 Sn at 0.80 Å and Pd at 1.50 Å beneath it as cut", "Ca, with 2 Sn at 0.83 Å and Pt at 1.50 Å beneath it as cut"]}, "method": {"name": "r²SCAN on a slab", "program": "dft", "known_error": "In our r²SCAN tests, work functions were 0.2 eV too low on average and up to 0.7 (37 faces of 16 crystals), and five elements' mean surface energies within 21% of measurement; compounds' are untested."}, "notes": ["The surface stress is rough: in our test on one face of a metal, it went from 0.8 to 1.9 N/m with the mesh and the thickness.", "The cut breaks 24.2 Ca–Sn (3.58 to 3.60 Å), 6.0 Sn–Sn (3.26 Å), 3.0 Ca–Pd (3.06 Å) and 3.0 Ca–Pt (3.06 Å) bonds per nm², for the two new faces together.", "The slab's two sides differ, so its energy and stress are their means, and any pair of numbers is in the order of the terminations.", "The slab is bare and stoichiometric. A learned potential (PET-OMat) chose its cut and starting positions, from which r²SCAN relaxed it, with its middle held. A reconstruction may have been missed, and no other thickness was tried.", "The values leave out spin–orbit coupling."], "values": {"mean_surface_energy_J_per_m2": 0.63, "work_function_eV": [3.09, 2.96], "mean_tensile_surface_stress_averaged_over_directions_N_per_m": 0.5, "outer_atoms_move_out_from_slab_middle_A": [{"Ca": -0.25}, {"Ca": -0.26}]}, "structure": {"cell": {"a": 7.504, "b": 4.409, "c": 11.216}, "sites": [["Ca", "2a", 0, 0, 0], ["Ca", "2b", 0.5, 0, 0.1389], ["Pd", "2a", 0, 0, 0.2728], ["Pt", "2b", 0.5, 0, 0.866], ["Sn", "4c", 0.2052, 0, 0.7106], ["Sn", "4c", 0.2944, 0, 0.4258]], "relaxed_in": "r²SCAN", "starting_structure": "a calculated one from the Open Quantum Materials Database", "slab": {"atoms": 24, "thickness_A": 16.8, "surface_cell": {"a": 4.41, "b": 7.5, "gamma": 90.0}}}, "ground_state": {"method": "r²SCAN", "program": "dft", "energy_above_hull_meV_per_atom": 5, "magnetic_order": "none"}, "run_times": {"this_property": ["The learned potential PET-OMat, first guess at the structure, which DFT may not use (8 atoms): 9 s on 4 vCPUs (AMD EPYC).", "The learned potential PET-OMat, screening and relaxations of candidate slabs, 3 runs (at most 112 atoms): from 32 s (1 face) to 3.5 min (14 faces) on 16 vCPUs, summing to 4.7 min.", "r²SCAN relaxation in a fixed cell, 5 runs (cell with vacuum): from 42 s (24 atoms, 45 k-points, 5 steps) to 1.7 min (32 atoms, 30 k-points, 5 steps) on 16 vCPUs, summing to 5.8 min.", "r²SCAN single point, 9 runs: from 21 s (8 atoms, 1,200 k-points) to 3.0 min (32 atoms, 63 k-points, cell with vacuum) on 16 vCPUs, summing to 11 min.", "Together these used 5.7 vCPU-hours.", "These runs were for 5 cuts of its faces together."]}}